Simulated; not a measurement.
{"formula": "Y2Mg", "space_group": "Cmcm", "property": "plasma frequency and Fermi velocity", "method": {"name": "r²SCAN", "program": "The DFT code and BoltzTraP2 26.3.1", "known_error": "In our tests on 28 metals, its plasma frequencies missed the measured ones by 13% in the median and were mostly too high, most of all in the magnets Fe and FeSn, at 1.7 and 2.6 times the measured."}, "notes": ["BoltzTraP2 interpolated the bands from 1480 irreducible k-points. The sums over the Fermi surface are at 300 K, without spin–orbit coupling. The plasma frequency is Drude's, unscreened. All electrons are taken to have one mean free path λ, which isn't calculated. Correlations that make electrons heavier are left out."], "caution": "The crystal's structure or ground state is in some doubt; see the notes after the results.", "structure": {"cell": {"a": 3.767, "b": 17.163, "c": 5.47}, "sites": [["Y", "4c", 0, 0.0881, 0.25], ["Y", "4c", 0, 0.7726, 0.25], ["Mg", "4c", 0, 0.4308, 0.25]], "relaxed_in": "r²SCAN", "starting_structure": "a calculated one from the Alexandria database"}, "values": {"plasma_frequency_eV": 2.61, "rms_fermi_velocity_1e5_m_per_s": 2.75, "resistivity_times_mean_free_path_1e-16_ohm_m2": 21.2, "lowest_plasma_frequency_eV": 2.48, "highest_plasma_frequency_eV": 2.86, "resistivity_times_mean_free_path_along_best_axis_1e-16_ohm_m2": 17.2, "resistivity_times_mean_free_path_along_worst_axis_1e-16_ohm_m2": 25.5}, "ground_state": {"method": "r²SCAN", "program": "dft", "energy_above_hull_meV_per_atom": 8, "magnetic_order": "none"}, "notes_on_the_results": {"notes": ["The plasma frequency is 2.86 eV along c, 2.49 along a and 2.48 along b, with a root mean square of 2.61. On their own k-mesh, these sums have 1.02 states per eV and atom at the Fermi level.", "The resistivity times λ is 17.2 × 10⁻¹⁶ Ω m² along c, 22.8 along b and 25.5 along a, with a harmonic mean of 21.2.", "The remaining notes are on the crystal's structure and ground state.", "Only estimates put some other structures of this formula higher, so one may still be lower. They rest on stored DFT results in the DFT code's r²SCAN."]}, "run_times": {"this_property": ["r²SCAN single point with band energies (6 atoms, 288 k-points, bands at 96 k-points): 14 s on 4 vCPUs (AMD EPYC).", "r²SCAN single point with band energies, 6 runs (6 atoms, 288 k-points): from 9 s (bands at 320 k-points) to 18 s (bands at 1,480 k-points) on 16 vCPUs (AMD EPYC), summing to 71 s.", "BoltzTraP2, band interpolation and Boltzmann transport, 4 runs (6 atoms, 7 bands): from 3 s (96 irreducible k-points) to 12 s (1,480 irreducible k-points) on 4 vCPUs (Intel Xeon), summing to 22 s.", "Together these used 21 vCPU-minutes."]}}